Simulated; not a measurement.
{"formula": "Co5Ni2", "space_group": "C2/m", "property": "surface energy and work function", "of": {"face": "(0 0 1)", "termination": "Co, with Ni at 0.77 Å, Co at 1.55 Å, Co at 2.33 Å and Co at 3.11 Å beneath it as cut"}, "method": {"name": "r²SCAN on a slab", "program": "dft", "known_error": "In our r²SCAN tests on four faces of Fe and Ni, work functions were 0.25 to 1.0 eV too low, and Fe's mean surface energy matched measurement; other magnets' are untested."}, "notes": ["The slab was started in the crystal's magnetic order, and no other was tried at the face.", "The surface stress is rough: in our test on one face of a metal, it went from 0.8 to 1.9 N/m with the mesh and the thickness.", "The moments are sizes, for each element's outermost atoms, however deep those lie. Each is within a sphere whose radius is about 0.4 of its atom's shortest bond, so a change in that bond at the face changes the value by that alone.", "The cut breaks 36.4 Co–Co (2.45 to 2.47 Å), 29.1 Co–Ni (2.48 Å) and 7.3 Ni–Ni (2.43 Å) bonds per nm², for the two new faces together.", "The slab is bare and stoichiometric. A learned potential (PET-OMat) chose its cut and starting positions, from which r²SCAN relaxed it. A reconstruction may have been missed, and no other thickness was tried.", "The remaining notes are on the crystal's structure and ground state.", "r²SCAN puts the magnetic metals Cr, Fe and Co too low in energy beside many of their compounds, so one that has been made can seem unstable, most of all where that element is among its competing phases.", "r²SCAN can give a metal moments that are too large, or that the real one lacks, and can choose the wrong order."], "structure": {"cell": {"a": 7.764, "b": 3.535, "c": 5.5, "beta": 98.59}, "sites": [["Co", "2a", 0, 0, 0], ["Co", "4i", 0.1433, 0, 0.4281], ["Co", "4i", 0.2862, 0, 0.8569], ["Ni", "4i", 0.4287, 0, 0.2873]], "relaxed_in": "r²SCAN", "starting_structure": "a calculated one from the Alexandria database", "slab": {"atoms": 14, "thickness_A": 10.9, "surface_cell": {"a": 3.54, "b": 4.27, "gamma": 114.5}}}, "values": {"surface_energy_J_per_m2": 2.66, "work_function_eV": 4.24, "tensile_surface_stress_averaged_over_directions_N_per_m": 1.8, "outer_atoms_move_out_from_slab_middle_A": {"Co": -0.15}, "moment_within_spheres_of_topmost_atoms_μB": {"Co": 2.16, "Ni": 0.77}, "their_moment_within_spheres_in_the_crystal_μB": {"Co": 1.98, "Ni": 0.72}}, "ground_state": {"method": "r²SCAN", "program": "dft", "energy_above_hull_meV_per_atom": 24, "magnetic_order": "ferromagnetic"}, "run_times": {"this_property": ["The learned potential PET-OMat, first guess at the structure, which DFT may not use (7 atoms): 8 s on 4 vCPUs (Intel Xeon).", "The learned potential PET-OMat, screening and relaxations of candidate slabs, 3 runs (at most 96 atoms): from 26 s (1 face) to 2.4 min (17 faces) on 16 vCPUs (AMD EPYC), summing to 3.3 min.", "r²SCAN relaxation in a fixed cell, 4 runs (spin-polarised, cell with vacuum): from 46 s (14 atoms, 121 k-points, 5 steps) to 3.5 min (42 atoms, 42 k-points, 5 steps) on 16 vCPUs (Intel Xeon), summing to 9.6 min.", "r²SCAN single point, 8 runs (spin-polarised): from 51 s (14 atoms, 256 k-points, cell with vacuum) to 5.8 min (42 atoms, 80 k-points, cell with vacuum) on 16 vCPUs, summing to 16 min.", "Together these used 7.6 vCPU-hours.", "These runs were for 4 cuts of its faces together."]}}